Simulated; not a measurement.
{"formula": "PbGa2Br8", "space_group": "C2/m", "property": "spin–orbit splittings at the band edges", "method": {"name": "r²SCAN with spin–orbit coupling", "program": "dft", "known_error": "In our tests on 11 semiconductors with no atom heavier than tellurium, r²SCAN's split-off energies were typically 5% under the measured ones (in Carrier and Wei, arXiv:cond-mat/0403409), while its gaps are usually too narrow, and its spin splittings have had only one test against measurement (Sakano et al., arXiv:1205.3005)."}, "notes": ["The bands, and so the gap, were made self-consistent with spin–orbit coupling, with no atom moved.", "The crystal has an inversion, which with time reversal keeps every level twofold, so no band's spins are split.", "Coordinates of k are in the reciprocal axes of the conventional cell.", "The remaining notes are on the crystal's structure and ground state.", "Without spin–orbit coupling, the gap in r²SCAN+rVV10 of a halide of Tl or Pb is typically about 10% too narrow.", "With spin–orbit coupling a gap in r²SCAN+rVV10 is usually too narrow, so it needn't be nearer the real one than the gap without."], "caution": "The crystal's structure or ground state is in some doubt; see the notes after the results.", "values": {"r²SCAN_gap_without_the_coupling_eV": 3.52, "r²SCAN_gap_with_the_coupling_eV": 3.14, "valence_top_at": "near k = (0.65, 0.04, −0.14)", "conduction_bottom_at": "near k = (0.06, 0, −0.39)", "valence_spin_splitting_meV": 0, "valence_spin_splitting_coefficient_α_eV_Å": 0, "conduction_spin_splitting_meV": 0, "conduction_spin_splitting_coefficient_α_eV_Å": 0}, "structure": {"cell": {"a": 14.122, "b": 8.022, "c": 6.66, "beta": 96.64}, "sites": [["Pb", "2a", 0, 0, 0], ["Ga", "4i", 0.1854, 0, 0.6333], ["Br", "4i", 0.1849, 0, 0.2791], ["Br", "4i", 0.3413, 0, 0.7748], ["Br", "8j", 0.0983, 0.2331, 0.73]], "relaxed_in": "r²SCAN+rVV10", "starting_structure": "a calculated one from the Open Quantum Materials Database"}, "ground_state": {"method": "r²SCAN+rVV10", "program": "dft", "energy_above_hull_meV_per_atom": 21, "magnetic_order": "none"}, "notes_on_the_results": {"notes": ["Without the coupling, neither edge is a threefold level that lies clear of the other bands, so no split-off energy is given.", "The remaining notes are on the crystal's structure and ground state.", "The crystal's relaxation moved far from the starting structure.", "The crystal lies 21 meV per atom above another structure of this formula, one from Alexandria in space group C2/c."]}, "run_times": {"this_property": ["r²SCAN single point, 2 runs (11 atoms): 10 s (30 k-points) and 22 s (120 k-points) on 4 vCPUs (Intel Xeon).", "r²SCAN single point with band energies (11 atoms, 30 k-points, bands at 78 k-points): 10 s on 16 vCPUs (Intel Xeon).", "r²SCAN single point with band energies, 2 runs (11 atoms, 30 k-points): 14 s (bands at 15 k-points) and 22 s (bands at 38 k-points) on 4 vCPUs (Intel Xeon).", "r²SCAN+SOC single point with band energies (11 atoms, 30 k-points, with a search for the band edges over many further k-points): 25 s on 16 vCPUs (Intel Xeon).", "Together these used 14 vCPU-minutes."]}}